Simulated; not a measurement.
{"material": "amorphous Si₇₇La₂₃ oxynitride with 61% N", "family": "silicate glasses and oxynitrides", "design": {"base": "Si", "second": "La", "second_percent": 23, "third": null, "third_percent": 0, "fourth": null, "fourth_percent": 0, "nitrogen": 61}, "nominal_atomic_percent": {"La": 9.41, "N": 36.05, "O": 23.05, "Si": 31.5}, "method": "One cell of this glass, which learned potentials quenched from the melt and DFT then relaxed. One cell's values scatter about the glass's. Springs kept the hot anions from pairing. So fast a quench leaves more disorder than a real glass has, and the composition may really crystallise or unmix. VASP then calculated the cells in r²SCAN+rVV10 at one k-point, without spin. A cell counts as relaxed if no force is over 0.15 eV/Å. A learned potential proposes how the ions follow a strain or a field, and directions in which it slides are pinned. That can leave one cell's modulus a fifth too high. The moduli are Voigt's averages, an upper bound. Neighbours are counted within 1.32 times the cation's usual distance to its three nearest anions, and their means are over the cations. The mean bond length averages each kind of bond's median. The formation energy is from the elements' crystals and molecules, whose runs had their own cutoff and k-meshes, with no correction. The electrons' responses are plain r²SCAN's. The spectrum is of independent electrons on a finer mesh, with the empty bands raised by HSE06's shift. Tauc's line is fitted where α is 30,000 to 200,000 per cm, and no gap is given where it ends well below the cells' lowest transitions. The index is at 633 nm, from ε∞ in a finite field, with that spectrum's dispersion.", "check_against_measurements": {"summary": "Against measurements on dense films and bulk glasses of oxides and oxynitrides, this method's mean error, and its root-mean-square error in a change, were: density 1% low and 5% (45 cases); Young's modulus 18% low and 21% (29 cases); index 1% high and 3% (34 cases); dielectric constant κ 3% low and 37% (76 cases); Tauc gap 13% low and 23% (31 cases, and 1 with no value). Over amorphous materials of all sorts, they were 1% high and 2% for 50 bond lengths, and 1% high and 13% for 53 coordination numbers. No formation energy or thermal conductivity was compared.", "properties": {"density": {"bar": "met", "least_change_taken_as_resolved": "12%"}, "Young's modulus": {"bar": "missed, with an error in a change of 21% (23% among films), against a bar of 11% and 64% for predicting no change", "least_change_taken_as_resolved": "26%"}, "refractive index": {"bar": "missed, with an error in a change of 4.1% among films, against a bar of 3.5% and 19% for predicting no change", "least_change_taken_as_resolved": "7%"}, "dielectric constant κ": {"bar": "missed, with an error in a change of 37% (45% among films), against a bar of 15% and 90% for predicting no change", "least_change_taken_as_resolved": "45%"}, "Tauc gap": {"bar": "missed, with an error in a change of 23%, against a bar of 9% and 39% for predicting no change", "least_change_taken_as_resolved": "26%"}, "mean bond length": {"bar": "missed, with an error in a change of 2.7% among films, against a bar of 2% and 22% for predicting no change", "least_change_taken_as_resolved": "4%"}, "mean coordination number": {"bar": "missed, with an error in a change of 13% (15% among films), against a bar of 10% and 69% for predicting no change", "least_change_taken_as_resolved": "17%"}}}, "atoms_in_the_cell": {"La": 9, "N": 35, "O": 23, "Si": 31}, "density_g_per_cm3": 3.878, "youngs_modulus_gpa": 120.694, "mean_coordination": 4.65, "mean_bond_length_angstrom": 2.0, "formation_energy_ev_per_atom": -1.963, "static_dielectric_constant": 12.296, "refractive_index": 1.971, "tauc_gap_ev": 4.578, "bulk_modulus_gpa": 109.316, "shear_modulus_gpa": 45.857, "electronic_dielectric_constant": 3.78, "hse06_gap_between_levels_at_gamma_ev": 4.098, "failures": [], "structure_from_the_learned_potential": {"cubic_cell_side_angstrom": 10.851, "positions_angstrom": {"La": [[8.506, 5.734, 2.947], [4.047, 4.066, 2.773], [8.689, 9.317, 5.357], [2.039, 0.293, 8.16], [3.367, 7.559, 8.618], [0.35, 3.085, 0.487], [4.263, 4.522, 6.164], [8.199, 1.996, 3.256], [5.933, 1.538, 7.979]], "N": [[9.704, 5.157, 10.217], [4.267, 8.532, 2.75], [7.083, 1.255, 0.713], [6.987, 7.74, 3.492], [3.459, 2.91, 4.668], [2.227, 6.546, 6.441], [6.258, 9.294, 1.113], [10.426, 6.724, 7.853], [0.524, 9.492, 0.991], [10.316, 2.245, 4.565], [10.55, 6.397, 1.866], [4.387, 2.616, 0.842], [0.305, 4.438, 6.283], [0.117, 9.319, 6.658], [4.843, 8.596, 5.148], [1.692, 0.672, 5.531], [3.623, 1.477, 9.414], [1.432, 6.712, 10.607], [6.508, 8.183, 7.391], [6.654, 4.116, 10.762], [8.868, 3.781, 1.639], [8.968, 2.516, 10.055], [8.707, 10.322, 10.758], [8.6, 4.292, 4.94], [1.909, 4.676, 1.626], [2.119, 8.888, 4.635], [3.315, 8.673, 10.84], [0.074, 2.253, 8.196], [10.054, 1.152, 1.461], [2.579, 3.276, 7.512], [1.766, 1.128, 0.341], [8.727, 4.168, 7.815], [5.37, 6.179, 8.852], [6.452, 10.326, 9.295], [1.048, 8.975, 9.132]], "O": [[7.604, 10.381, 3.51], [6.664, 10.351, 6.66], [2.275, 4.122, 9.956], [4.944, 5.988, 4.094], [8.918, 9.138, 8.062], [4.048, 9.459, 7.535], [4.139, 1.066, 6.598], [4.181, 0.023, 1.094], [7.984, 6.568, 8.833], [0.058, 4.654, 3.656], [4.124, 5.508, 0.164], [0.118, 6.969, 5.166], [2.079, 6.361, 3.584], [8.851, 8.698, 2.01], [8.294, 1.472, 7.579], [6.401, 3.286, 6.327], [10.596, 10.419, 4.392], [1.354, 0.812, 2.884], [6.907, 5.736, 6.553], [3.88, 0.145, 4.135], [6.304, 3.184, 2.521], [9.768, 7.817, 10.562], [4.721, 3.779, 8.92]], "Si": [[10.587, 8.545, 8.104], [10.247, 3.86, 4.914], [9.69, 9.15, 0.678], [3.241, 3.084, 9.052], [1.616, 8.583, 10.74], [0.549, 6.129, 6.567], [7.307, 9.086, 2.508], [0.741, 0.323, 1.42], [0.936, 5.599, 2.664], [6.661, 6.608, 7.924], [9.231, 2.519, 8.325], [4.436, 9.258, 1.175], [3.362, 1.321, 5.197], [0.969, 3.283, 7.298], [6.063, 2.69, 0.963], [5.345, 7.545, 3.84], [5.354, 9.194, 6.612], [5.331, 4.931, 9.968], [1.009, 9.899, 5.419], [10.569, 6.464, 0.203], [0.545, 1.071, 4.266], [7.321, 9.509, 8.158], [8.817, 1.151, 0.289], [1.778, 7.241, 4.92], [2.474, 5.369, 0.208], [6.951, 10.433, 0.031], [3.699, 9.397, 4.117], [7.693, 4.276, 6.375], [3.479, 1.272, 0.292], [8.424, 4.002, 0.054], [9.275, 5.627, 8.602]]}}, "structure_relaxed_by_dft": {"cubic_cell_side_angstrom": 10.846, "positions_angstrom": {"La": [[8.536, 5.769, 2.949], [4.051, 4.078, 2.774], [8.719, 9.282, 5.352], [1.947, 0.279, 8.211], [3.442, 7.601, 8.604], [0.342, 3.114, 0.505], [4.249, 4.479, 6.191], [8.192, 2.003, 3.252], [5.94, 1.549, 7.992]], "N": [[9.678, 5.156, 10.218], [4.271, 8.523, 2.763], [7.079, 1.256, 0.707], [6.987, 7.713, 3.503], [3.401, 2.93, 4.622], [2.221, 6.543, 6.454], [6.252, 9.278, 1.127], [10.412, 6.72, 7.859], [0.519, 9.481, 0.999], [10.319, 2.239, 4.55], [10.571, 6.391, 1.843], [4.377, 2.607, 0.82], [0.297, 4.431, 6.28], [0.111, 9.336, 6.689], [4.843, 8.579, 5.158], [1.704, 0.687, 5.549], [3.597, 1.429, 9.406], [1.442, 6.7, 10.581], [6.411, 8.194, 7.467], [6.638, 4.11, 10.741], [8.844, 3.79, 1.643], [8.956, 2.523, 10.06], [8.702, 10.31, 10.782], [8.607, 4.281, 4.91], [1.943, 4.691, 1.614], [2.121, 8.889, 4.658], [3.317, 8.664, 10.843], [0.069, 2.244, 8.207], [10.048, 1.159, 1.462], [2.563, 3.273, 7.515], [1.747, 1.132, 0.334], [8.721, 4.169, 7.808], [5.337, 6.074, 8.721], [6.441, 10.333, 9.311], [1.052, 8.98, 9.137]], "O": [[7.657, 10.35, 3.498], [6.668, 10.341, 6.672], [2.269, 4.088, 9.954], [4.922, 5.973, 4.112], [8.892, 9.116, 8.064], [3.989, 9.534, 7.486], [4.222, 1.192, 6.549], [4.158, 0.013, 1.106], [7.952, 6.561, 8.85], [0.085, 4.647, 3.636], [4.13, 5.522, 0.091], [0.098, 6.973, 5.167], [2.081, 6.384, 3.582], [8.83, 8.614, 1.978], [8.288, 1.47, 7.589], [6.401, 3.359, 6.373], [10.606, 10.405, 4.403], [1.363, 0.79, 2.882], [7.023, 5.827, 6.49], [3.894, 0.144, 4.148], [6.289, 3.183, 2.514], [9.792, 7.813, 10.522], [4.714, 3.701, 8.916]], "Si": [[10.574, 8.532, 8.123], [10.257, 3.859, 4.894], [9.689, 9.125, 0.677], [3.219, 3.036, 9.046], [1.616, 8.571, 10.741], [0.543, 6.12, 6.574], [7.309, 9.053, 2.511], [0.732, 0.324, 1.419], [0.962, 5.606, 2.653], [6.66, 6.605, 7.89], [9.226, 2.524, 8.332], [4.436, 9.247, 1.188], [3.365, 1.345, 5.182], [0.955, 3.265, 7.289], [6.048, 2.683, 0.956], [5.341, 7.528, 3.855], [5.331, 9.221, 6.609], [5.328, 4.891, 9.909], [1.018, 9.904, 5.448], [10.576, 6.448, 0.181], [0.564, 1.07, 4.266], [7.294, 9.506, 8.168], [8.815, 1.149, 0.291], [1.777, 7.244, 4.932], [2.482, 5.366, 0.179], [6.947, 10.421, 0.045], [3.698, 9.39, 4.127], [7.718, 4.313, 6.356], [3.463, 1.259, 0.288], [8.406, 4.006, 0.053], [9.255, 5.627, 8.603]]}}, "run_times": ["melt and quench on the learned potential PET-MAD-S 1.6 (with VASP's single points, to correct its pressure), 6 runs (98 to 100 atoms): 3,878 to 4,381 s each on 4 vCPUs (Intel Xeon).", "r²SCAN+rVV10 relaxation in VASP, 6 runs (98 to 100 atoms): 335 to 613 s each on 16 vCPUs (AMD EPYC, Intel Xeon).", "r²SCAN response to a field in VASP, 4 runs (98 to 100 atoms): 2,148 to 2,619 s each on 16 vCPUs (AMD EPYC).", "r²SCAN+rVV10 force constants in VASP, 4 runs (98 to 100 atoms): 523 to 954 s each on 16 vCPUs (AMD EPYC).", "r²SCAN+rVV10 elastic constants in VASP, 6 runs (98 to 100 atoms): 853 to 1,422 s each on 16 vCPUs (AMD EPYC, Intel Xeon).", "HSE06 levels in VASP, 4 runs (98 to 100 atoms): 208 to 302 s each on 16 vCPUs (AMD EPYC, Intel Xeon).", "r²SCAN optical spectrum in VASP, 4 runs (98 to 100 atoms): 450 to 960 s each on 16 vCPUs (AMD EPYC, Intel Xeon)."]}